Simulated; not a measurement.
{"formula": "PdTeO3", "space_group": "C2/m", "property": "relaxed structure and formation energy", "method": {"name": "r²SCAN+rVV10", "program": "dft", "known_error": "On layered crystals in our tests, it missed measured formation enthalpies by 0.08 eV per atom and volumes by 1.9% on average. Its competing phases and elements may have used any of our builds. Put on one zero, their energies agreed within 0.13 meV per atom in nine of ten, but about one magnetic run in fifty ended in another state."}, "notes": ["The values with spin–orbit coupling rest on a further run, with no atom moved. All the others leave it out.", "The hull is built from a list of measured and predicted phases of these elements, in the same method. Most of those were relaxed by a learned potential and then loosely by DFT, which in a few left the potential's cell as it was.", "In our tests the cohesive energies of 22 transition metals missed by 0.4 eV per atom on average, and a compound carries its elements' errors in proportion.", "A label such as O1 counts that element's sites, in the structure's order."], "caution": "Some of these results are doubtful; see the notes after them.", "structure": {"cell": {"a": 6.411, "b": 7.233, "c": 7.358, "beta": 117.19}, "sites": [["Pd", "4e", 0.25, 0.25, 0], ["Te", "4i", 0.1749, 0, 0.3614], ["O", "4i", 0.1202, 0, 0.8832], ["O", "8j", 0.1917, 0.3022, 0.7119]], "relaxed_in": "r²SCAN+rVV10", "before_relaxation": {"source": "a guess, made by putting other elements into another crystal's structure, and relaxing or resizing it with learned potentials", "space_group": "C2/m", "cell": {"a": 7.215, "b": 7.026, "c": 7.277, "beta": 117.77}, "sites": [["Pd", "4e", 0.25, 0.25, 0], ["Te", "4i", 0.1638, 0, 0.3598], ["O", "4i", 0.108, 0, 0.8866], ["O", "8j", 0.2201, 0.2927, 0.7138]]}}, "values": {"formation_energy_eV_per_atom": -0.819, "energy_above_hull_meV_per_atom": 98, "cohesive_energy_eV_per_atom": 3.92, "band_gap_eV": 0.42, "gap_is_direct": true, "least_direct_gap_eV": 0.42, "density_g_per_cm3": 6.17, "volume_Å3_per_atom": 15.17, "magnetic_order": "none", "formation_energy_with_spin_orbit_eV_per_atom": -0.81, "band_gap_with_spin_orbit_eV": 0.42, "least_direct_gap_with_spin_orbit_eV": 0.42, "dimensions_of_bonding": 2, "is_polar": false, "nearest_neighbours_Å": {"Te–O": 1.87, "Pd–O": 2.01}, "neighbours": {"Pd": "4 O at 2.01 Å [PdO₄ square, angles 83 to 97°]", "Te": "3 O (2 at 1.87 and 1 at 1.93 Å) [TeO₃ trigonal pyramid]", "O1": "1 Te at 1.93 Å and 2 Pd at 2.01 Å", "O2": "1 Te at 1.87 Å and 1 Pd at 2.01 Å (Te–O–Pd 124°)"}, "shortest_distances_of_other_pairs_Å": {"Pd–Pd": 3.21}, "lowest_mixture_of_other_formulas": [{"formula": "TeO2", "space_group": "P4_32_12", "share_of_atoms": 0.6, "formation_energy_eV_per_atom": -1.121, "structure_is_from": "the Materials Project"}, {"formula": "PdO", "space_group": "P4_2/mmc", "share_of_atoms": 0.4, "formation_energy_eV_per_atom": -0.611, "structure_is_from": "the Materials Project"}], "energy_above_that_mixture_meV_per_atom": 98}, "notes_on_the_results": {"notes": ["DFT reaches this structure both by itself and after a learned potential has taken the relaxation's first steps. No distortion of lower symmetry was looked for, except any that an order of spins or orbitals brings, so the crystal may be unstable against one.", "With a gap as narrow as this crystal's, r²SCAN+rVV10 can put the wrong valley lowest, as it does in Ge.", "Through its 4 O, Pd shares corners with 2 Pd (Pd–O–Pd 128°) and 4 Te. Through its 3 O, Te shares corners with 4 Pd.", "The strongest bonds, judged by their lengths, form layers, and the shortest contact between those is O–O at 2.96 Å.", "The formation energy is relative to fcc Pd (ferromagnetic in r²SCAN+rVV10, unlike the real metal; the moments lower that metal by about 10 meV per Pd atom), trigonal Te and O₂ molecules.", "Another structure of this formula, one built by analogy with a form of PdSeO₃, in space group P2_1/m, lies 28 meV per atom below the crystal. That structure has a formation energy of −0.847 eV per atom and 15.1 Å³ per atom, and is listed with 10 atoms in its primitive cell. On its own mesh of k-points, that structure's gap is 0.8 eV in r²SCAN+rVV10 (a full calculation, which looks between those k-points, may find it up to 1 eV narrower, or closed).", "No moments survive from a start with parallel spins.", "The band gap is direct, at Γ.", "Spin–orbit coupling changes the gap by at most a third, and on average narrows the direct gaps by under a third of the least one, so the bands are taken not to be inverted by it.", "In r²SCAN+rVV10, a gap as narrow as this crystal's is often half the real one, or less."]}, "run_times": {"relaxation_and_ground_state": ["The learned potential PET-MAD, first guess at the structure, which DFT may not use (10 atoms): 19 s on 4 vCPUs (AMD EPYC).", "r²SCAN+rVV10 single point, 3 runs (10 atoms): from 20 s (100 k-points) to 23 s (75 k-points, spin-polarised) on 4 vCPUs (Intel Xeon), summing to 64 s.", "r²SCAN+rVV10 single point, 2 runs (10 atoms, 288 k-points): 5 to 8 s each on 16 vCPUs (AMD EPYC).", "r²SCAN+rVV10 relaxation, 4 runs (10 atoms): from 6 s (75 k-points, 7 steps) to 9 s (75 k-points, 9 steps) on 16 vCPUs (AMD EPYC), summing to 31 s.", "r²SCAN+rVV10 single point with band energies (10 atoms, 180 k-points, bands at 222 k-points): 22 s on 16 vCPUs (Intel Xeon).", "r²SCAN+rVV10 single point with band energies (10 atoms, 180 k-points, bands at 11 k-points): 27 s on 4 vCPUs (Intel Xeon).", "r²SCAN+rVV10+SOC single point with band energies, 2 runs (10 atoms, 100 k-points): 10 s (bands at 10 k-points) and 10 s (with a search for the band edges over many further k-points) on 16 vCPUs (AMD EPYC).", "Together these used 30 vCPU-minutes."]}}